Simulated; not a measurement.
{"formula": "InThNS2", "space_group": "P4/nmm", "property": "effective masses", "method": {"name": "r²SCAN without spin–orbit coupling or phonons, as the bare bands' conductivity masses, averaged over each edge's carriers at 300 K", "program": "The DFT code and BoltzTraP2 26.3.1", "known_error": "We have no test on the bands of thorium, whose masses depend strongly on the functional."}, "notes": ["A carrier's mass is the harmonic mean over directions.", "The distance to the next band is the least at one k-point, among the states within 0.1 eV of the edge.", "Values are capped at 50 mₑ. A heavier mass is only rough, and the interpolation's noise can make it far too light.", "In reality an actinide's 5f bands are much changed by spin–orbit coupling and by correlation, which are left out, so the figures for any edge that is made of them are only a rough guide.", "Coordinates of k are in the reciprocal axes of the conventional cell."], "caution": "Some of these results are doubtful; see the notes after them.", "values": {"electron_mass_mₑ": 0.91, "electron_masses_by_direction_mₑ": {"in the ab plane": 0.78, "along c": 1.4}, "electron_density_of_states_mass_mₑ": 0.98, "effective_density_of_conduction_states_at_300_K_per_cm3": 2.5e+19, "conduction_bottom_at": "Z", "distance_to_the_next_conduction_band_eV": 0.35, "hole_mass_mₑ": 1.2, "hole_masses_by_direction_mₑ": {"in the ab plane": 0.78, "along c": "over 50"}, "hole_density_of_states_mass_mₑ": 5.0, "effective_density_of_valence_states_at_300_K_per_cm3": 2.8e+20, "valence_top_at": "near k = (0.29, 0.29, 0)", "distance_to_the_next_valence_band_eV": 0.82}, "structure": {"origin_choice": 2, "cell": {"a": 4.023, "c": 12.992}, "sites": [["In", "2c", 0.25, 0.25, 0.3932], ["Th", "2c", 0.25, 0.25, 0.9087], ["N", "2a", 0.75, 0.25, 0], ["S", "2c", 0.25, 0.25, 0.2098], ["S", "2c", 0.25, 0.25, 0.5855]], "relaxed_in": "r²SCAN", "starting_structure": "a calculated one from the Alexandria database"}, "ground_state": {"method": "r²SCAN", "program": "dft", "energy_above_hull_meV_per_atom": 29, "magnetic_order": "none"}, "notes_on_the_results": {"notes": ["Holes, whose edge lies at a point near k = (0.29, 0.29, 0): 0.78 mₑ in the ab plane and over 780 along c, with a harmonic mean of 1.17. Their density-of-states mass, with all bands and valleys, is 4.99 mₑ. At the edge's own wavevector, the next band lies 1.24 eV lower. Among the states within 0.1 eV of the edge, that vertical distance falls to about 0.82 eV.", "The gap of these bands, 0.62 eV, is well under HSE06's with spin–orbit coupling, 1.17, so their edges may be other states than the real ones, or have other shapes.", "The remaining notes are on the crystal's structure and ground state.", "At its size, the gap in r²SCAN is typically 20 to 40% too narrow, by our tests, and can be under half the real one."]}, "run_times": {"this_property": ["r²SCAN single point with band energies, 3 runs (10 atoms, 128 k-points): from 8 s (bands at 1 k-point) to 22 s (bands at 51 k-points) on 4 vCPUs, summing to 45 s.", "r²SCAN single point with band energies, 4 runs (10 atoms, 128 k-points): from 9 s (bands at 245 k-points) to 18 s (bands at 320 k-points) on 16 vCPUs (Intel Xeon), summing to 49 s.", "BoltzTraP2, band interpolation and Boltzmann transport (10 atoms, 4 bands, 494 irreducible k-points): 15 s on 4 vCPUs (AMD EPYC).", "Together these used 17 vCPU-minutes."]}}